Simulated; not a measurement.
{"formula": "GaRhS3", "space_group": "Pnma", "property": "spin–orbit splittings at the band edges", "method": {"name": "r²SCAN with spin–orbit coupling", "program": "dft", "known_error": "In our tests on 11 semiconductors with no atom heavier than tellurium, r²SCAN's split-off energies were typically 5% under the measured ones (in Carrier and Wei, arXiv:cond-mat/0403409), while its gaps are usually too narrow, and its spin splittings have had only one test against measurement (Sakano et al., arXiv:1205.3005)."}, "notes": ["The bands, and so the gap, were made self-consistent with spin–orbit coupling, with no atom moved.", "The crystal has an inversion, which with time reversal keeps every level twofold, so no band's spins are split.", "Coordinates of k are in the reciprocal axes of the conventional cell.", "The remaining notes are on the crystal's structure and ground state.", "The gap in r²SCAN is typically 20 to 30% too narrow, by our tests."], "structure": {"cell": {"a": 9.698, "b": 3.613, "c": 11.928}, "sites": [["Ga", "4c", 0.2435, 0.25, 0.204], ["Rh", "4c", 0.4058, 0.25, 0.8928], ["S", "4c", 0.2586, 0.25, 0.3941], ["S", "4c", 0.3997, 0.25, 0.6901], ["S", "4c", 0.4351, 0.25, 0.0913]], "relaxed_in": "r²SCAN", "starting_structure": "a guess, made by putting other elements into another crystal's structure, and relaxing or resizing it with learned potentials"}, "values": {"r²SCAN_gap_without_the_coupling_eV": 1.72, "r²SCAN_gap_with_the_coupling_eV": 1.71, "valence_top_at": "Γ", "conduction_bottom_at": "near k = (0.44, 0.25, 0.03)", "valence_spin_splitting_meV": 0, "valence_spin_splitting_coefficient_α_eV_Å": 0, "conduction_spin_splitting_meV": 0, "conduction_spin_splitting_coefficient_α_eV_Å": 0}, "ground_state": {"method": "r²SCAN", "program": "dft", "energy_above_hull_meV_per_atom": 0, "magnetic_order": "none"}, "notes_on_the_results": {"notes": ["Without the coupling, neither edge is a threefold level that lies clear of the other bands, so no split-off energy is given."]}, "run_times": {"this_property": ["r²SCAN+SOC single point with band energies (20 atoms, 24 k-points, with a search for the band edges over many further k-points): 30 s on 16 vCPUs (AMD EPYC)."]}}